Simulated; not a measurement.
{"film": "amorphous SnO₂", "guest": "Ni", "method": "Plane-wave PAW DFT in our DFT code, at Γ, in fixed periodic cells with one added atom of the guest. Many starts were proposed by a learned potential, and r²SCAN found every structure here, with a cutoff of 330 eV, coarse grids and a held total spin. Energies are single points at those structures, with a free spin and the program's search for lower electronic states, in r²SCAN, r²SCAN+rVV10 and PBEsol at 570 eV, and in HSE06 and DD-PBE0 at 510 eV. (The cutoffs are smooth, and the program's warnings quote their upper ends, 10% higher.) Another method may prefer another site, spin or path than r²SCAN's. DD-PBE0 is PBE0 with 1/ε∞ of exact exchange, here 0.23. A full shell with a wide gap was tested for a magnetic state only in r²SCAN. There is no spin–orbit coupling, and no thermal or zero-point term. A cell's highest filled and lowest empty Kohn–Sham levels are given where they lie at the guest, shifted for its images, which can put them outside the gap.", "cells": "The film is modelled by 6 periodic cells, with no surface, which were chosen from 8 for a low energy and a wide gap. First the learned potential PET-MAD-S 1.6 quenched them from the melt at a median rate of about 60 K/ps, with springs to keep hot anions from pairing. r²SCAN, in an earlier build of our DFT code, then aged each by keeping whichever of over 100 local disturbances lowered it, and r²SCAN+rVV10 relaxed it to zero stress. This record uses 2 of them.", "check_against_measurements": "We found no measured energy of solution or charge level to check these against. Ten ions' bonds in silica, two silicate glasses and As₂Se₃ were a mean of 3.7% from those in X-ray absorption, and mostly too long, which missed our mark of 3%. The measured ions have compensating charges nearby, which these lack, and six are in a glass of another composition.", "known_errors": "Cells scatter by a median 0.14 eV, and in 10 trials another seed's first search moved the stablest energy by a mean of 0.15 eV (each about 6% of a typical one), and at worst by 0.65 eV. In cells four times as large, 9 energies at charge +1 moved by a mean of 0.02 eV (about 1%), 16 at +2 by 0.10 eV (2%), and 10 at higher charges by 0.25 eV (5%), and at worst by 0.53 eV. About a tenth of charged sites have a potential that is centred away from the guest, and can be further off. VASP's r²SCAN, at the same structures, differed from 21 energies of solution by a mean of 0.04 eV (1.5%). A search twice as hard found a site over 0.1 eV lower for 16 of 81 charges, and ended that much higher for 3. Real films have rarer and deeper sites, and other defects, than a few small cells do, and their density may differ.", "film_alone": {"atoms_in_a_cell": {"O": 70, "Sn": 35}, "density_g_per_cm3": 6.86, "r²SCAN_permittivity_at_Γ_as_a_median_of_three_cells": {"static": 14.66, "optical": 4.26}, "gap_at_Γ_eV": {"r²SCAN": 1.22, "r²SCAN+rVV10": 1.19, "PBEsol": 0.62, "HSE06": 2.26, "DD-PBE0": 2.8}}, "definitions": "An energy of solution is that of moving one atom from its own crystal (ferromagnetic fcc Ni, relaxed in each semilocal method on a dense mesh), or from the vacuum, to the lowest site found in a cell. Any electrons go to or from the middle of that method's gap. A real contact sets another Fermi level, and each eV higher adds the charge × 1 eV, so a negative energy needn't mean that the metal dissolves. A charge is the whole cell's, and needn't be the guest's oxidation state. Its images are corrected by Kumagai and Oba's scheme. Charges from −1 to +3 were tried. A learned potential relaxed over 100 starts in a cell, in its voids and its bonds, and at each charge r²SCAN relaxed the lowest few and some others. In cell 1 r²SCAN also started from low sites found there for Al, Cu and Ag. In cell 2 r²SCAN also started from low sites found there for Zn and Al. The guest replaces no atom, so a slow reaction with the film could end lower. A charge has values only if r²SCAN leaves no loose electron, hole or spin in the film in at least half of the cells, though the film's own bonds may take up or give a pair of electrons. A level under 0 or over the gap lies in a band. Two of the film's atoms count as bonded up to 0.33 Å over their covalent radii's sum, unless both are Si, Ge, B or P and they share two or more N, O or C neighbours. A bond is listed as broken or made only if their distance also changes by over 0.5 Å, and a metal's contacts with metals, Si or Ge aren't listed.", "stablest_charge_at_mid-gap": {"r²SCAN": "+2", "r²SCAN+rVV10": "+2", "PBEsol": "+3", "HSE06": "+2", "DD-PBE0": "+2"}, "its_mean_energy_of_solution_eV": {"from_its_crystal": {"r²SCAN": -3.21, "r²SCAN+rVV10": -3.32, "PBEsol": -2.72}, "from_the_free_atom": {"r²SCAN": -7.8, "r²SCAN+rVV10": -8.16, "PBEsol": -8.18, "HSE06": -7.97, "DD-PBE0": -7.94}}, "references'_moments_μB": {"the_free_atom": 2.0, "an_atom_of_its_crystal": {"r²SCAN": 0.7, "r²SCAN+rVV10": 0.7, "PBEsol": 0.6}}, "mean_charge_levels_over_the_valence_edge_eV": {"r²SCAN": {"+3/+2": 0.49}, "r²SCAN+rVV10": {"+3/+2": 0.49}, "PBEsol": {"+3/+2": 0.83}, "HSE06": {"+3/+2": 0.81}, "DD-PBE0": {"+3/+2": 1.15}}, "methods_agree_on": {"the_stablest_charge": false, "the_sign_from_its_crystal": true, "the_sign_from_the_free_atom": true}, "by_charge": {"+2": {"mean_from_its_crystal_eV": {"r²SCAN": -3.21, "r²SCAN+rVV10": -3.32, "PBEsol": -2.2}, "mean_from_the_free_atom_eV": {"r²SCAN": -7.8, "r²SCAN+rVV10": -8.16, "PBEsol": -7.66, "HSE06": -7.97, "DD-PBE0": -7.94}, "r²SCAN_lowest_sites": {"cell 1": {"from_its_crystal_eV": -2.67, "charge_correction_in_that_eV": 0.49, "film's_bonds_changed": {"broken": {"Sn–O": 3}, "made": {"Sn–O": 3}}, "neighbours_Å": "O 1.95, O 2.00, O 2.01, O 2.02, O 2.03", "guest's_Bader_charge_e": 1.29, "cell's_moment_μB": 2.0, "guest's_Hirshfeld_moment_μB": 1.66, "highest_filled_level": {"over_the_film's_valence_edge_eV": -0.0, "share_on_the_guest": 0.4}, "atoms_within_3.6_Å_of_the_guest_xyz": "O -1.11 0.17 1.59; O 0.94 -1.74 0.25; O 1.13 1.37 0.93; O 1.28 0.44 -1.50; O -1.32 -0.09 -1.54; Sn -0.61 2.27 1.68; Sn -0.29 0.96 -2.85; Sn 2.38 -1.34 -1.34; O -1.99 2.37 0.16; Sn 2.62 1.77 -0.49; Sn -2.77 -0.88 1.61; O 2.56 -0.71 2.18; O 3.54 -0.03 -0.25; Sn 0.11 -3.56 -0.48; Sn 1.54 -2.37 2.22"}, "cell 2": {"from_its_crystal_eV": -3.75, "charge_correction_in_that_eV": 0.31, "film's_bonds_changed": {"broken": {"Sn–O": 23}, "made": {"Sn–O": 16}}, "neighbours_Å": "O 1.92, O 2.02, O 2.04, O 2.05, O 2.18, O 2.34", "guest's_Bader_charge_e": 1.32, "cell's_moment_μB": 2.0, "guest's_Hirshfeld_moment_μB": 1.65, "highest_filled_level": {"over_the_film's_valence_edge_eV": 0.42, "share_on_the_guest": 0.41}, "atoms_within_3.6_Å_of_the_guest_xyz": "O -0.41 -1.58 -1.01; O 1.44 0.14 -1.41; O -1.41 0.80 -1.23; O 0.20 1.67 1.17; O 1.59 -1.25 0.80; O -0.75 -1.31 1.80; Sn 2.97 -0.23 -0.23; Sn 0.48 -3.02 0.02; O -2.96 -0.93 0.31; Sn -1.49 -0.97 -2.60; O 0.75 2.68 -1.48; Sn -3.08 1.05 -0.02; O -2.39 1.08 2.04; Sn 0.98 -1.65 2.74; O 2.93 1.68 0.23; Sn 1.31 3.13 0.42; Sn 1.40 1.42 -2.93; Sn -0.65 1.79 2.99; O 0.86 0.26 3.45"}}}, "+3": {"mean_from_its_crystal_eV": {"r²SCAN": -3.08, "r²SCAN+rVV10": -3.21, "PBEsol": -2.72}, "mean_from_the_free_atom_eV": {"r²SCAN": -7.67, "r²SCAN+rVV10": -8.05, "PBEsol": -8.18, "HSE06": -7.66, "DD-PBE0": -7.69}, "r²SCAN_lowest_sites": {"cell 1": {"from_its_crystal_eV": -2.27, "charge_correction_in_that_eV": 1.04, "film's_bonds_changed": {"broken": {"Sn–O": 3}, "made": {"Sn–O": 2}}, "neighbours_Å": "O 1.82, O 1.86, O 1.86, O 1.93, O 2.02", "guest's_Bader_charge_e": 1.44, "cell's_moment_μB": 1.0, "guest's_Hirshfeld_moment_μB": 0.92, "lowest_empty_level": {"over_the_film's_valence_edge_eV": 0.48, "share_on_the_guest": 0.38}, "atoms_within_3.6_Å_of_the_guest_xyz": "O 1.01 1.26 0.85; O -1.07 0.04 1.52; O 1.20 0.30 -1.39; O -1.30 -0.21 -1.42; O 0.89 -1.79 0.30; Sn -0.61 2.23 1.76; Sn -0.35 0.84 -2.82; Sn 2.38 -1.46 -1.24; O -1.99 2.31 0.25; Sn 2.63 1.68 -0.43; Sn -2.77 -0.99 1.65; O 2.49 -0.74 2.23; O 3.51 -0.12 -0.17"}, "cell 2": {"from_its_crystal_eV": -3.89, "charge_correction_in_that_eV": 0.61, "film's_bonds_changed": {"broken": {"Sn–O": 20}, "made": {"Sn–O": 15}}, "neighbours_Å": "O 1.81, O 1.82, O 1.87, O 1.94, O 2.05", "guest's_Bader_charge_e": 1.45, "cell's_moment_μB": 1.0, "guest's_Hirshfeld_moment_μB": 0.91, "highest_filled_level": {"over_the_film's_valence_edge_eV": -0.53, "share_on_the_guest": 0.4}, "atoms_within_3.6_Å_of_the_guest_xyz": "O 1.71 -0.17 0.56; O 0.73 -0.77 -1.48; O -0.48 0.21 1.79; O -1.87 -0.50 -0.13; O 0.43 1.86 -0.75; O -0.24 -2.85 -0.11; Sn 1.43 0.08 2.56; Sn -2.11 -1.10 1.98; Sn 1.61 -2.61 -1.04; Sn -2.06 -2.43 -0.83; Sn 1.54 3.01 0.49; O -0.27 -2.32 2.63; O 1.77 2.01 2.31; O -0.15 1.07 -3.37; O -1.32 -1.82 -2.78; Sn 3.53 0.24 -0.57; Sn 0.38 -0.87 -3.46; O -2.49 2.41 0.94"}}}}, "charges_with_no_value": {"−1": "In r²SCAN an electron lies in the film, away from the guest, in most or all of the cells.", "0": "In r²SCAN an electron lies in the film, away from the guest, in most or all of the cells.", "+1": "In r²SCAN an electron lies in the film, away from the guest, in most or all of the cells."}, "doubts": ["Some of these results are doubtful; see the notes after them."], "notes_on_the_results": {"doubts": ["At charge +2 in cell 2, in PBEsol, an electron lies in the film, away from the guest.", "At charge +2 in cell 2, the state in PBEsol has a moment of about 1 μB, but the structure was found with 2.", "At charge +2 in cell 2, the program questions the state or energy in PBEsol (changed_orbitals)."]}, "run_times": ["the guest's starting places, by geometry alone, 2 runs: 7 to 8 s each on 4 vCPUs (AMD EPYC).", "relaxations with a learned potential, and not DFT, 20 runs (106 atoms): 3 to 20 s each on one shared H100.", "relaxations at each charge, in r²SCAN at the searches' cutoff, in our DFT code, 2 runs (106 atoms): 125 to 151 s each on one H100.", "relaxations at each charge, in r²SCAN at the searches' cutoff, in our DFT code, 7 runs (106 atoms): 171 to 789 s each on 4 vCPUs (AMD EPYC, AMD EPYC 9755).", "relaxations of the film with the guest taken out, in r²SCAN at the searches' cutoff, in our DFT code, 4 runs (105 atoms): 114 to 228 s each on 4 vCPUs (AMD EPYC 9755).", "single points in r²SCAN, with the search for lower states, in our DFT code, 4 runs (105 atoms): 64 to 92 s each on 8 vCPUs (AMD EPYC 9755).", "single points in r²SCAN, then r²SCAN+rVV10, then PBEsol, with the search for lower states, in our DFT code, 6 runs (105 to 106 atoms): 126 to 363 s each on 8 vCPUs (AMD EPYC, AMD EPYC 9755).", "single points in HSE06, then DD-PBE0, with the search for lower states, in our DFT code, 2 runs (105 atoms): 25 to 34 s each on one H200.", "single points in HSE06, then DD-PBE0, with the search for lower states, in our DFT code, 4 runs (106 atoms): 27 to 37 s each on one H100.", "the free atom in r²SCAN, in our DFT code (1 atoms): 366 s on 8 vCPUs (AMD EPYC).", "the free atom in r²SCAN+rVV10, in our DFT code (1 atoms): 402 s on 8 vCPUs (AMD EPYC).", "the free atom in PBEsol, in our DFT code (1 atoms): 344 s on 8 vCPUs (AMD EPYC).", "the free atom in HSE06, in our DFT code (1 atoms): 171 s on 8 vCPUs (AMD EPYC).", "the free atom in DD-PBE0, in our DFT code (1 atoms): 319 s on 8 vCPUs (AMD EPYC).", "the guest's own crystal, relaxed in r²SCAN, in our DFT code (1 atoms): 9 s on 8 vCPUs (AMD EPYC).", "the guest's own crystal, relaxed in r²SCAN+rVV10, in our DFT code (1 atoms): 8 s on 8 vCPUs (AMD EPYC).", "the guest's own crystal, relaxed in PBEsol, in our DFT code (1 atoms): 8 s on 8 vCPUs (AMD EPYC)."]}